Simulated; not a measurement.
{"material": "amorphous SiO₂/largely crystalline HfO₂ with an oxide layer of 75% Ge and 25% Pr", "family": "dipole layers between amorphous silica and largely crystalline hafnia", "design": {"dopant": "Ge", "codopant": "Pr", "share": 25}, "added_cations_1e14_per_cm2": {"Ge": 5.44, "Pr": 1.81}, "method": "Learned potentials made this structure. NEP89 quenched the two films, and PET-MAD relaxed them, and then, with every mass set to 25 u, melted the middle of the stack at 5000 K, held it at 3200 K for 4.5 ps, cooled it to 1400 K in 9 ps and then to 100 K, and relaxed it. r²SCAN in our DFT code at 500 eV (PAW, Γ point, dipole correction) then relaxed it for up to 12 steps, towards 0.12 eV/Å. Atoms tagged 0 stayed where the potentials put them, and those tagged 2 moved as one body. The undoped stacks' and crystalline oxides' values were calculated beforehand in our DFT code, with the same PAW files. A threshold shift is the vacuum step of a blank, which is the same stack with a layer of HfO₂, less this stack's. The learned potential is poor for open 4f shells, so it melted La in place of Pr, and only the DFT relaxation tells the two apart. There Pr is trivalent, with its 4f electrons held in the core, so their levels are left out of the gap.", "check_against_measurements": "This method missed its check: for six elements, differences between mean shifts were 0.32 V off, where 0.25 was allowed and predicting no change gives 0.44. That supports a large change's direction, and not its size. The other quantities are unchecked. No measured shift was compared for Ge. No measured shift was compared for Pr.", "limits": "There is no silicon channel, gate metal or fixed charge, and the layer was put at the interface by hand. The potentials have no explicit long-range electrostatics. PET-MAD's energies favour large dipoles more than r²SCAN's do, so it probably exaggerates differences between layers. The slab's free faces can set its gap. The melt's height is fixed by an assumed volume for each oxide, which the added thickness mostly repeats.", "note": "This is one small glass. Its step scatters from glass to glass by 0.6 to 1.2 V, depending on the layer, so only the mean of many is a prediction. A state's shares are as our DFT code divides it among the atoms, and another division would give other shares.", "caution": "Some of these results are doubtful; see the notes after them.", "zero_of_the_shifts": "The blank only adds HfO₂ to HfO₂, which should shift nothing, yet its vacuum step lies 0.26 ± 0.05 V from that of the stack with no layer, for an unknown cause. So the zero of these shifts is unsure by about that much, and those from the blank were mostly more negative than the measured ones. This layer's mean shift is negative from the blank and positive from the stack with no layer, so the calculation doesn't show which way it moves a threshold.", "threshold_shift_of_all_cells_V": {"mean": -0.194, "standard_error": 0.071, "cells": 126, "mean_from_the_stack_with_no_layer": 0.079}, "r2SCAN": {"vacuum_step_hafnia_less_silica_eV": -1.625, "slab_gap_eV": 3.9, "highest_filled_state_shares": {"Si": 0.01, "O": 0.94, "Hf": 0.01, "Ge": 0.01, "Pr": 0.03}, "lowest_empty_state_shares": {"Si": 0.0, "O": 0.45, "Hf": 0.51, "Ge": 0.04, "Pr": 0.0}, "threshold_shift_V": 0.663, "largest_force_left_eV_per_angstrom": 0.158, "dopants": {"Ge": {"effective_coordination_number": 4.17, "oxygen_bond_angstrom": 1.781, "share_of_its_oxygens_on_Si": 0.25, "share_of_its_oxygens_on_Hf": 0.62}, "Pr": {"effective_coordination_number": 4.93, "oxygen_bond_angstrom": 2.392, "share_of_its_oxygens_on_Si": 0.2, "share_of_its_oxygens_on_Hf": 0.6}}, "Si_O_Si_bridges": 44, "oxygens_on_one_Si": 8, "O_O_bonds": 0}, "structure_from_the_learned_potentials": {"cell_angstrom": [10.5, 10.5, 29.0], "elements": "Si O Si O O Si Si O Si O O O O Si O Si O O O O Si O Si O O Si Si Si O O O O Si O O Si O O O Si O O O Si O Si O O O O O O O Si Si O O O O O O O Si Si Si O Si O O Si O O Hf Hf Hf Hf Hf O O O Hf Hf O Hf Hf O O O O O O Hf O O O O O O Hf Hf O Hf O O O O O O Hf O O O Hf O Hf O Hf Hf O O O O O Hf O Hf O O O O O Hf Hf O Hf Hf O O O O O O O O Ge O O Ge O O O O Pr O O O Ge O O O Ge Ge Ge Pr O O O", "tags": "11110010100100000000010111100001010100101010001010110011000111111111001122212222211122112112121211111212111212122212112122121212122112212111212211111111111111111111111", "positions_angstrom": [[7.513, 4.904, 8.973], [3.977, 4.449, 11.84], [1.181, 1.508, 11.214], [0.66, 8.138, 12.796], [0.617, 8.298, 5.675], [5.634, 7.336, 8.356], [3.894, 5.394, 13.19], [6.863, 6.361, 8.805], [10.023, 8.592, 11.732], [8.092, 10.269, 7.751], [0.619, 5.64, 5.811], [4.952, 7.839, 9.711], [3.835, 1.949, 5.185], [0.667, 4.243, 6.641], [4.625, 6.351, 7.53], [8.202, 0.136, 6.157], [4.425, 3.103, 7.426], [7.179, 9.641, 5.345], [0.771, 4.534, 8.239], [8.822, 2.155, 8.386], [4.677, 1.736, 8.265], [3.203, 7.956, 11.644], [8.435, 2.931, 7.019], [2.61, 8.815, 9.267], [4.97, 6.646, 13.14], [1.646, 7.397, 13.86], [3.607, 2.946, 11.27], [1.352, 7.004, 6.271], [7.817, 1.752, 6.034], [5.42, 7.312, 5.183], [9.778, 3.491, 6.319], [0.148, 9.009, 10.288], [3.579, 0.453, 5.828], [6.811, 4.383, 12.904], [2.006, 3.444, 6.208], [3.387, 7.658, 10.078], [9.753, 10.49, 5.676], [1.272, 7.04, 7.904], [2.368, 5.993, 13.399], [5.799, 8.831, 5.75], [3.871, 2.072, 12.699], [2.869, 7.014, 5.722], [1.978, 2.913, 11.114], [7.788, 0.97, 8.8], [6.238, 1.427, 8.589], [0.658, 9.84, 6.173], [7.077, 3.942, 10.247], [2.009, 0.063, 5.618], [8.996, 5.408, 9.356], [0.725, 9.852, 7.782], [7.971, 0.371, 10.257], [9.192, 9.941, 12.275], [3.978, 0.544, 7.406], [3.627, 3.347, 6.03], [9.559, 5.805, 10.82], [1.645, 0.6, 9.964], [5.976, 8.555, 7.343], [4.214, 4.76, 5.432], [7.401, 4.099, 7.542], [0.623, 5.965, 10.469], [9.107, 7.246, 11.479], [4.192, 2.266, 9.876], [7.701, 3.729, 11.777], [1.382, 5.859, 9.038], [8.798, 0.866, 11.538], [4.402, 4.633, 14.552], [1.256, 9.672, 9.297], [9.141, 4.557, 11.788], [4.566, 9.791, 5.267], [4.319, 6.324, 5.927], [10.097, 1.712, 11.119], [2.89, 6.163, 9.609], [6.91, 4.344, 22.285], [9.498, 2.59, 23.383], [4.247, 9.593, 23.376], [0.582, 2.702, 19.399], [9.5, 9.59, 23.381], [8.351, 0.844, 23.809], [5.501, 6.091, 21.8], [2.779, 6.092, 21.996], [1.664, 4.344, 22.287], [2.433, 6.131, 18.812], [4.279, 5.303, 19.323], [7.78, 2.496, 19.452], [9.497, 6.089, 23.383], [5.541, 4.346, 23.76], [9.756, 1.968, 15.318], [1.578, 4.539, 20.083], [0.291, 7.845, 23.749], [6.561, 7.739, 20.214], [7.984, 2.439, 17.535], [1.664, 7.844, 22.28], [2.897, 2.363, 19.326], [8.349, 4.344, 23.811], [3.436, 0.516, 14.824], [0.29, 4.339, 23.757], [4.02, 2.832, 16.505], [6.896, 0.776, 20.226], [9.674, 5.977, 19.838], [9.979, 6.971, 16.626], [1.153, 10.395, 19.485], [6.913, 7.838, 22.281], [0.426, 6.155, 18.283], [2.776, 2.595, 22.0], [5.755, 7.938, 17.892], [9.829, 4.811, 15.74], [8.184, 6.076, 18.45], [0.252, 2.586, 21.801], [4.481, 3.429, 20.084], [8.031, 6.089, 21.989], [9.413, 3.878, 19.725], [5.498, 2.601, 21.8], [6.914, 0.843, 22.282], [2.776, 9.594, 21.988], [9.68, 9.629, 19.237], [5.54, 0.845, 23.748], [6.97, 8.921, 16.527], [5.988, 9.526, 19.52], [8.35, 7.836, 23.809], [2.142, 7.82, 20.021], [8.026, 2.595, 21.995], [3.1, 7.847, 23.806], [6.659, 4.265, 20.12], [4.247, 2.595, 23.386], [2.979, 8.368, 14.234], [1.661, 0.843, 22.282], [1.681, 2.988, 14.697], [3.1, 0.842, 23.807], [4.034, 10.094, 19.42], [0.249, 9.594, 21.796], [5.541, 7.844, 23.752], [3.679, 9.266, 16.13], [3.947, 1.388, 17.826], [3.1, 4.346, 23.817], [4.249, 6.094, 23.385], [6.248, 6.174, 18.85], [5.5, 9.589, 21.793], [7.845, 2.069, 12.18], [7.661, 0.105, 15.542], [5.43, 8.826, 15.152], [0.256, 6.088, 21.802], [7.712, 9.67, 18.341], [0.29, 0.838, 23.755], [8.023, 9.59, 21.999], [2.469, 9.331, 18.954], [2.556, 0.003, 17.309], [10.13, 8.729, 17.534], [8.144, 1.747, 15.961], [8.113, 7.357, 15.888], [5.275, 9.665, 12.574], [0.75, 2.985, 17.484], [5.211, 10.452, 17.041], [7.264, 5.011, 15.0], [1.464, 0.853, 12.695], [5.485, 2.369, 18.848], [6.984, 2.676, 15.042], [0.281, 3.313, 15.827], [2.897, 8.05, 17.67], [9.523, 1.305, 19.534], [0.82, 7.274, 15.225], [4.176, 4.549, 16.329], [2.495, 1.65, 13.878], [4.363, 8.29, 12.954], [5.745, 0.811, 14.049], [9.462, 7.91, 20.149], [2.818, 5.402, 16.963], [5.736, 5.197, 16.926]]}, "structure_after_r2SCAN": {"cell_angstrom": [10.5, 10.5, 29.0], "elements": "Si O Si O O Si Si O Si O O O O Si O Si O O O O Si O Si O O Si Si Si O O O O Si O O Si O O O Si O O O Si O Si O O O O O O O Si Si O O O O O O O Si Si Si O Si O O Si O O Hf Hf Hf Hf Hf O O O Hf Hf O Hf Hf O O O O O O Hf O O O O O O Hf Hf O Hf O O O O O O Hf O O O Hf O Hf O Hf Hf O O O O O Hf O Hf O O O O O Hf Hf O Hf Hf O O O O O O O O Ge O O Ge O O O O Pr O O O Ge O O O Ge Ge Ge Pr O O O", "tags": "11110010100100000000010111100001010100101010001010110011000111111111001122212222211122112112121211111212111212122212112122121212122112212111212211111111111111111111111", "positions_angstrom": [[7.518, 4.911, 8.957], [4.118, 4.28, 11.52], [1.176, 1.445, 11.108], [0.709, 8.123, 12.679], [0.617, 8.298, 5.675], [5.634, 7.336, 8.356], [3.943, 5.281, 12.79], [6.863, 6.361, 8.805], [10.032, 8.582, 11.666], [8.092, 10.269, 7.751], [0.619, 5.64, 5.811], [4.962, 7.839, 9.708], [3.835, 1.949, 5.185], [0.667, 4.243, 6.641], [4.625, 6.351, 7.53], [8.202, 0.136, 6.157], [4.425, 3.103, 7.426], [7.179, 9.641, 5.345], [0.771, 4.534, 8.239], [8.822, 2.155, 8.386], [4.677, 1.736, 8.265], [3.214, 8.03, 11.627], [8.435, 2.931, 7.019], [2.63, 8.794, 9.217], [5.043, 6.472, 12.682], [1.76, 7.212, 13.51], [3.602, 2.799, 11.159], [1.352, 7.004, 6.271], [7.817, 1.752, 6.034], [5.42, 7.312, 5.183], [9.778, 3.491, 6.319], [0.152, 9.009, 10.23], [3.579, 0.453, 5.828], [6.868, 4.375, 12.842], [2.006, 3.444, 6.208], [3.399, 7.67, 10.075], [9.753, 10.49, 5.676], [1.272, 7.04, 7.904], [2.401, 5.839, 12.898], [5.799, 8.831, 5.75], [3.876, 1.926, 12.576], [2.869, 7.014, 5.722], [1.976, 2.848, 11.078], [7.788, 0.97, 8.8], [6.238, 1.427, 8.589], [0.658, 9.84, 6.173], [7.1, 3.931, 10.208], [2.009, 0.063, 5.618], [9.005, 5.419, 9.312], [0.725, 9.852, 7.782], [7.968, 0.318, 10.232], [9.219, 9.922, 12.236], [3.978, 0.544, 7.406], [3.627, 3.347, 6.03], [9.563, 5.802, 10.778], [1.676, 0.6, 9.844], [5.976, 8.555, 7.343], [4.214, 4.76, 5.432], [7.401, 4.099, 7.542], [0.624, 5.983, 10.447], [9.102, 7.245, 11.43], [4.149, 2.1, 9.808], [7.745, 3.709, 11.718], [1.398, 5.859, 9.032], [8.816, 0.839, 11.487], [4.302, 4.536, 14.187], [1.283, 9.648, 9.262], [9.187, 4.53, 11.724], [4.566, 9.791, 5.267], [4.319, 6.324, 5.927], [10.104, 1.67, 11.011], [2.899, 6.168, 9.617], [6.691, 3.655, 21.648], [9.278, 1.902, 22.747], [4.028, 8.904, 22.739], [0.452, 1.911, 18.871], [9.28, 8.901, 22.744], [8.132, 0.155, 23.172], [5.282, 5.402, 21.164], [2.56, 5.404, 21.359], [1.444, 3.655, 21.65], [2.188, 5.453, 18.42], [4.028, 4.59, 18.836], [7.638, 1.874, 18.877], [9.278, 5.4, 22.746], [5.322, 3.657, 23.123], [9.727, 1.686, 14.682], [1.462, 3.72, 19.54], [0.072, 7.156, 23.113], [6.279, 7.136, 19.57], [8.03, 1.972, 17.004], [1.445, 7.155, 21.643], [2.723, 1.657, 18.553], [8.13, 3.655, 23.174], [3.337, 0.324, 14.733], [0.071, 3.65, 23.12], [4.041, 2.417, 15.828], [6.666, 0.17, 19.604], [9.294, 5.288, 19.276], [10.112, 6.556, 16.197], [1.101, 10.067, 19.186], [6.694, 7.149, 21.644], [0.195, 5.508, 17.874], [2.557, 1.906, 21.363], [5.566, 7.476, 17.166], [9.769, 4.468, 15.416], [7.827, 5.336, 17.908], [0.033, 1.897, 21.164], [4.223, 2.667, 19.442], [7.812, 5.4, 21.353], [9.239, 3.191, 19.221], [5.279, 1.912, 21.163], [6.695, 0.154, 21.645], [2.557, 8.905, 21.351], [9.577, 8.986, 18.952], [5.321, 0.156, 23.112], [7.06, 8.502, 16.01], [5.796, 8.963, 18.893], [8.131, 7.147, 23.172], [1.704, 7.276, 19.493], [7.807, 1.906, 21.358], [2.881, 7.158, 23.17], [6.431, 3.612, 19.52], [4.028, 1.906, 22.749], [3.096, 8.015, 14.129], [1.442, 0.154, 21.645], [1.665, 2.855, 14.383], [2.881, 0.153, 23.17], [3.855, 9.306, 18.902], [0.03, 8.906, 21.159], [5.322, 7.155, 23.116], [3.901, 8.329, 16.073], [3.746, 0.829, 16.989], [2.881, 3.658, 23.18], [4.03, 5.405, 22.749], [5.936, 5.491, 18.442], [5.28, 8.9, 21.156], [7.886, 2.064, 12.082], [7.658, -0.287, 15.078], [5.48, 8.385, 14.628], [0.037, 5.4, 21.166], [7.713, 8.991, 17.855], [0.071, 0.149, 23.118], [7.804, 8.902, 21.362], [2.213, 8.754, 18.471], [2.474, -0.863, 16.832], [10.41, 8.213, 17.335], [8.178, 1.357, 15.401], [8.262, 6.98, 15.504], [5.389, 9.539, 12.274], [0.55, 2.333, 16.984], [5.211, 9.93, 16.65], [7.265, 4.637, 14.992], [1.474, 0.676, 12.523], [5.259, 1.74, 18.146], [6.943, 2.326, 14.664], [0.21, 2.977, 15.402], [2.857, 7.185, 17.378], [9.288, 0.607, 19.015], [0.935, 6.837, 14.85], [3.939, 4.135, 15.845], [2.492, 1.456, 13.702], [4.568, 8.154, 12.857], [5.565, 0.58, 13.868], [9.087, 7.208, 19.649], [2.475, 4.694, 16.567], [5.442, 4.79, 16.546]]}, "notes_on_the_results": {"known_limit": "Where our DFT code holds a lanthanide's 4f shell in the core, it uses pslibrary's PAW files with an added f projector. That projector was set by agreement with VASP, so a repeat in VASP isn't wholly independent. "}, "run_times": ["melt and quench of 2 cells with the learned potential PET-MAD, 64 runs (167 atoms): 2,354 to 7,652 s each on 4 vCPUs (AMD EPYC, Intel Xeon).", "r²SCAN relaxation in our DFT code, 128 runs (167 atoms): 115 to 1,089 s each on 16 vCPUs (AMD EPYC, Intel Xeon).", "HSE06 single point in our DFT code, 4 runs (167 atoms): 449 to 905 s each on 16 vCPUs (AMD EPYC, Intel Xeon)."]}